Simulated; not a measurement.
{"property": "XPS core-level shifts at a defect", "host": "rock-salt MgO", "formula": "MgO", "space_group": "Fm-3m", "defect": "Ga on a site of Mg next to Sc on a site of Mg", "symbol": "Ga_Mg–Sc_Mg(0)", "charge": 0, "series": ["Core-level shifts of Ga in rock-salt MgO", "Core-level shifts of Sc in rock-salt MgO", "Core-level shifts of the host's atoms around a guest on a site of Mg next to Sc on a site of Mg in rock-salt MgO"], "method": "Every value is calculated by DFT, and not measured, in the plane-wave PAW program VASP 6.6.1. The cell has 160 sites, on a lattice from r²SCAN in our DFT code, with one mean-value k-point, a cutoff of 410 eV, a finer grid for the density than usual and the PAW files Ga_d_GW, Mg_GW, O and Sc_sv. The start is the lowest state of this charge in an earlier search of many sites, shapes and spins, in r²SCAN and HSE06. Its relaxation is in the meta-GGA r²SCAN, as a closed shell. That state's bonds, charges and core levels are used to choose at most three atoms, within 5.5 Å of the defect. On that structure, r²SCAN, the screened hybrid HSE06 and the GGA PBEsol give each one's binding energy as the difference of two total energies (ΔSCF), without and with a whole core hole. Its electron leaves the cell, the valence electrons relax, and the atoms and the other core electrons are held. The hole has no spin, and there is no spin–orbit coupling. Such an energy holds a constant of the PAW file, so only its shift is given, from a reference in the same supercell. Our own code aligns each cell with the perfect one by its far atoms' core levels, and takes out the potential of a charged defect's images, as Kumagai and Oba's point charges (Phys. Rev. B 89, 195205) in the crystal's calculated static permittivity. Bader charges are from critic2, with the smooth valence density summed in the whole density's basins, so they can differ from all-electron ones. The warm-ups start from neutral atoms' density, which in a charged cell draws a harmless warning from VASP's mixer (BRMIX).", "definitions": "A positive shift is to a higher binding energy. It's that between two peaks of one sample, with one Fermi level, in the limit of few defects. A defect that moves the Fermi level also moves all the peaks together, which isn't counted. A charged defect's own potential is counted, with no screening by free carriers or by a nearby defect of the other sign. The initial-state part is from the Kohn–Sham core level in the ground state, and the screening part is the rest, which is negative where the electrons screen the hole better than at the reference. The final state is the one that an SCF with a closed shell reached, and there are no satellites, widths or intensities. Few atoms lie beside a dilute defect, so a shift doesn't show that its peak could be seen. A small v is a vacancy.", "lab_check": "This method missed its lab check, whose mark was a mean miss of 25%. On 36 shifts of a host's atom with one or two known bonds changed, r²SCAN's mean miss was 0.63 eV, or 56% of the measured shifts' mean size (59% in HSE06 and 52% in PBEsol). Of the 34 that were measured at 0.3 eV or more, it gave 33 the right sign and 1 almost no shift, but it gave the smaller shift of Si–H in silicon the wrong sign. All are lines of O, C, Si, Ge or As, so no metal's line was checked, and none was measured at a lone defect in a bulk crystal. They are of the same bond at a surface, at an interface or in a film, where its strain, screening and charge differ. Our shift was too large in 13 of the 14 where our defect was charged (mostly O–H), and too small in 15 of the 22 where it was neutral. On 6 shifts between two forms of a guest, mostly in heavily doped or implanted samples, r²SCAN's mean miss was 2.55 eV (89%), with every sign right. Most of that miss is from two shifts in SiO₂ between forms of opposite charge, which it made about 2.5 times too large.", "known_error": "In our tests in r²SCAN, a cell about twice as large moved 35 shifts at 16 charged defects by a mean 0.02 eV (1.5% of their mean size) and at most 0.08, and 12 shifts at 6 neutral ones by a mean 0.04 eV (6%) and at most 0.15, at a deep defect in silicon. A cutoff of 600 eV with harder PAW files for the light elements moved 20 shifts by a mean 0.01 eV (0.7%). Like atoms' core levels in the perfect cells differ by up to 0.04 eV, and mostly by under 0.01, so a shift of under 0.1 eV means little. Searching 61 defects again, with three times the random moves, found a lower state at 7 of their 183 stable charges (4%).", "lines": [{"line": "Ga 2p", "atom": "Ga1", "which": "the defect's own Ga", "neighbours_in_r²SCAN": "6 O at 2.13 to 2.47 Å", "Bader_charge_in_r²SCAN_e": 0.8, "against": "the line of Ga_Mg(+1) in the same crystal", "shift_eV": {"r²SCAN": -2.13, "HSE06": -2.18, "PBEsol": -1.98}, "agreement_between_methods": "The three methods agree on the sign. They span 0.20 eV, or 10% of their mean size.", "parts_in_r²SCAN_eV": {"initial_state": -1.52, "screening": -0.61}, "alignment_and_images_included_in_r²SCAN_eV": -0.32, "reference_sites_in_r²SCAN": [{"neighbours": "6 O at 2.03 Å", "Bader_charge_e": 1.91}]}, {"line": "Sc 2p", "atom": "Sc2", "which": "the defect's own Sc", "neighbours_in_r²SCAN": "6 O at 2.11 to 2.27 Å", "Bader_charge_in_r²SCAN_e": 1.95, "against": "the line of Sc_Mg(+1) in the same crystal", "note": "With the hole the lowest empty level lies only 0.12 eV in PBEsol above the highest filled one, at this k-point, and the far atoms feel only part of the charge that they do of a hole in the perfect crystal (63% in r²SCAN, 58% in HSE06 and 64% in PBEsol). So some charge may have fallen towards that hole, or another final state may lie close by, and this shift is less sure.", "shift_eV": {"r²SCAN": -1.9, "HSE06": -2.15, "PBEsol": -1.64}, "agreement_between_methods": "The three methods agree on the sign. They span 0.51 eV, or 27% of their mean size.", "parts_in_r²SCAN_eV": {"initial_state": -0.69, "screening": -1.21}, "alignment_and_images_included_in_r²SCAN_eV": -0.33, "reference_sites_in_r²SCAN": [{"neighbours": "6 O at 2.10 Å", "Bader_charge_e": 2.02}]}, {"line": "O 1s", "atom": "O6", "which": "the O whose bonds the defect changes most, or one of several such, which is on or near a site of its own, 2.1 Å from the nearest part of the defect", "neighbours_in_r²SCAN": "4 Mg at 1.90 to 2.15 Å, 1 Sc at 2.11 Å and 1 Ga at 2.47 Å", "Bader_charge_in_r²SCAN_e": -1.58, "against": "the line of O in the perfect crystal", "shift_eV": {"r²SCAN": -0.96, "HSE06": -0.91, "PBEsol": -0.82}, "agreement_between_methods": "The three methods agree on the sign. They span 0.14 eV, or 16% of their mean size.", "parts_in_r²SCAN_eV": {"initial_state": -0.49, "screening": -0.47}, "alignment_and_images_included_in_r²SCAN_eV": 0.07, "reference_sites_in_r²SCAN": [{"neighbours": "6 Mg at 2.10 Å", "Bader_charge_e": -1.67}]}], "structure_in_r²SCAN": {"shape": "One Ga lies on a 6-fold site of Mg, with 6 O at 2.13 to 2.47 Å. One Sc lies on a 6-fold site of Mg, with 6 O at 2.11 to 2.27 Å. Those two atoms are 2.79 Å apart.", "largest_force_eV_per_Å": 0.03, "triplet_above_the_closed_shell_at_this_structure_and_k_point_eV": 1.99, "nearest_and_most_shifted_atoms": {"columns": "atom, x, y and z (Å from the defect's middle), Bader charge (e), and initial-state shift (eV; Ga 2p, Mg 2p, O 1s and Sc 2p) from its own site in the perfect crystal, or for one of the defect's own atoms from its reference", "rows": ["Ga1 0.986 0.000 0.987 +0.80 -1.52", "Sc2 -0.986 0.000 -0.987 +1.95 -0.69", "O3 -1.107 2.101 -1.109 -1.61 +0.54", "O4 -1.107 -2.101 -1.108 -1.61 +0.54", "O5 -1.481 0.000 1.068 -1.58 -0.49", "O6 1.070 0.000 -1.479 -1.58 -0.49", "O7 3.114 0.000 0.976 -1.61 +0.29", "O8 0.972 0.000 3.115 -1.61 +0.28", "O9 -3.242 0.000 -1.139 -1.63 +0.16", "O10 -1.133 0.000 -3.248 -1.63 +0.16", "O11 1.001 2.277 1.000 -1.63 -0.24", "O12 1.001 -2.278 1.000 -1.63 -0.24", "Mg13 -1.144 2.122 1.022 +1.68 +0.20", "Mg14 -1.143 -2.122 1.022 +1.68 +0.20", "Mg15 1.023 2.124 -1.143 +1.68 +0.20", "Mg16 1.022 -2.124 -1.142 +1.68 +0.20", "Mg17 1.000 0.000 -3.377 +1.66 -0.49", "Mg18 -3.379 0.000 0.999 +1.66 -0.49"]}, "references": {"Ga_Mg(+1)": "One Ga lies on a 6-fold site of Mg, with 6 O at 2.03 Å.", "Sc_Mg(+1)": "One Sc lies on a 6-fold site of Mg, with 6 O at 2.10 Å."}, "primitive_cell_Å": ["2.1019 -2.1019 0.0000", "-2.1019 0.0000 -2.1019", "2.1019 2.1019 0.0000"], "supercell_matrix": [[1, 4, 5], [-1, -2, 3], [3, -2, -1]], "nearest_image_Å": 12.6}, "run_times": ["r²SCAN relaxation in VASP, with core levels and a triplet's single point, 3 runs (160 atoms): 418 to 494 s each on 16 vCPUs (AMD EPYC).", "r²SCAN relaxation of the perfect cell in VASP, with core levels (160 atoms): 172 s on 16 vCPUs (AMD EPYC).", "r²SCAN single point in VASP, and its Bader charges in critic2, 4 runs (160 atoms): 252 to 326 s each on 16 vCPUs (AMD EPYC, Intel Xeon).", "r²SCAN single points without a core hole and with each, in VASP, from a semilocal warm-up, 4 runs (160 atoms): 284 to 1,357 s each on 16 vCPUs (AMD EPYC, Intel Xeon).", "HSE06 single point without a core hole, in VASP, from a semilocal warm-up, 4 runs (160 atoms): 506 to 808 s each on 16 vCPUs (AMD EPYC, Intel Xeon).", "HSE06 single point with a core hole, in VASP, from a semilocal warm-up, 6 runs (160 atoms): 479 to 832 s each on 16 vCPUs (AMD EPYC, Intel Xeon).", "PBEsol single points without a core hole and with each, in VASP, from a semilocal warm-up, 4 runs (160 atoms): 120 to 364 s each on 16 vCPUs (AMD EPYC, Intel Xeon).", "PBEsol single point without a core hole, in VASP, from a semilocal warm-up (160 atoms): 72 s on 16 vCPUs (AMD EPYC)."]}